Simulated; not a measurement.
{"defect": "a dangling bond on Si, backed by three Si", "passivant": "P in place of the Si", "place": "0.9 Å into the Si from interface 1, the upper (001) face of Si under Al₂O₃", "stack": "Al₂O₃ on Si(001)", "series": ["one dangling bond's passivants (at H108, a dangling bond on Si, backed by three Si) in a stack of Al₂O₃ on Si(001), by the passivant", "P in place of the Si on the dangling bonds in a stack of Al₂O₃ on Si(001)"], "model": "The clean cell has 255 atoms and is 10.9 × 10.9 Å in the plane. It repeats 17 Å of Si and 15 Å of amorphous Al₂O₃, with no vacuum. The cell is a periodic stack of 17 Å of Si(001), at its own r²SCAN lattice in the plane, and 15 Å of amorphous Al₂O₃, of about 3.2 g/cm³. The channel's two faces have 24 Si–O and 4 Si–H bonds, and 2 Si–Si between their own atoms. The film has just enough oxygen to close every shell. The learned potentials NEP89 and PET-MAD melted the film and cooled it over about 110 ps, with restraints that kept the faces' chosen bonds, the layers and a small dipole, and kept it from crystallising. It was chosen from several such quenches for a clean gap and a weak field in the channel, in r²SCAN. r²SCAN made and undid 12 defects in it, to let it settle, and relaxed its atoms and its period. A real interface has many local structures, and this is only one model. The disorder of so small a cell leaves a built-in field of about 0.7 V/nm in the film, in HSE06, which shifts its levels with depth.", "method": "Plane-wave PAW DFT in our DFT code, with waves that fade out about a cutoff of 510 eV and end at 561, the one k-point (¼, ¼, ¼) and 0.01 eV of Gaussian smearing. The meta-GGA r²SCAN and the screened hybrid HSE06 each relaxed all the atoms, at a fixed lattice. The learned potential PET-MAD, which knows no charge, relaxed 12 starts of the bare defect and 17 with the passivant, and proposed their forms. Rough neutral single points, and then the relaxed states' orbitals, suggested which charges could be stable with the Fermi level between about -1.6 and 2.7 eV on HSE06's scale below. No charge past ±4 was tried, nor past ±2 in a cell that differs from the clean one only by an O atom or an added H. r²SCAN relaxed the likeliest forms, and any that were built by rule, with the charge +1, 0 or −1 when bare and +2, +1, 0, −1 or −2 with the passivant. HSE06 relaxed the lowest of them, and further starts. Each charge's lowest state was then solved again with a free spin and a search for lower electronic states. A charge counts only if it stays at the defect, and its periodic images are removed by this study's own solution of Komsa and Pasquarello's model for layered dielectrics. The single points are only of the charges that HSE06 holds. So small a cell can't show a shallow level. A layer's band edges are calculated apart, in the same functional on a k-mesh, and lined up by the potential at its inner atoms. They are the bulk material's, and lack a thin layer's confinement, though a monolayer's are those of the lone sheet. A crystal's have r²SCAN's shift from spin–orbit coupling, which nothing else has, and a glass's lie in the tails of its bands. No energy has vibrations or temperature.", "known_errors": "Against 10 measured activation energies of H₂'s reaction with dangling bonds and of the H's loss, with zero-point terms, HSE06 was 0.35 eV off on average (16% of their size). That missed our marks, but beat predicting no change between like cases. The others' mean misses were: HISS 0.36 eV (17%), r²SCAN 0.39 eV (18%). At the Si and Ge of a channel, its barriers counted from H₂ in the gas were on average 0.33 eV too low (21%), and its energies to free an H atom 0.48 eV too high (18%). Some of the measured barriers count from H₂ dissolved in the oxide, which could move that first error by 0.1 eV (6%) either way. Those are all in Si, SiGe, SiC or SiO₂, and no other material's, passivant's or step's energy was checked. r²SCAN's anharmonic X–H stretches were on average 2.6% from 12 measured ones, some of them on free surfaces. That failed our check, as it did no better between like cases than predicting no change. Against 10 measured levels of dangling bonds at Si and SiC under SiO₂, HSE06 was 0.58 eV off on average (28% of the gap). That failed our check, as it did no better between like cases than predicting no change. On Si its +1/0 levels were on average 0.31 eV too low (28%), and its 0/−1 levels 0.13 eV too high (12%). On SiC those of a C adatom over a second-layer C, which may not be the measured centre, were 2.01 eV too high (62%). Against 46 measured levels of main-group defects in bulk crystals, placed in the middle of such stacks' channels, HSE06 gave a value for 43, and was 0.13 eV off on average (7% of the gap). That missed our marks, but beat predicting no change between like cases. Against 24 measured levels of transition metals placed likewise, HSE06 was 0.18 eV off on average (13% of the gap). That passed our check. Against 9 measured levels in insulators, which are less surely assigned, HSE06 gave a value for 7, and was 0.54 eV off on average (8% of the insulator's calculated gap), mostly too low. That missed our marks, but beat predicting no change between like cases. Against 36 measured valence offsets at insulators, HSE06 was 0.73 eV off on average (36% of their size), mostly too low. That missed our marks, but beat predicting no change between like cases. HSE06's isotropic hyperfine couplings were a median of 22% from 9 measured ones. That missed our marks, but beat predicting no change between like cases. This stack's HSE06 barrier for holes from Si into amorphous Al₂O₃, as a mean over its interfaces, is 0.44 eV (14%) under the median of 4 laboratories' measurements, which span 0.8 eV. This stack's HSE06 barrier for electrons from the valence edge of Si into amorphous Al₂O₃, as a mean over its interfaces, is 0.74 eV (22%) under the median of 2 laboratories' measurements. A 4×4 k-mesh moved r²SCAN's formation energies of seven defects by up to 0.03 eV (about 1%) in a stack on Si that is 12 Å wide, and a Si vacancy's by 0.18 eV (about 5%) in one of 11 Å. The search for forms had one round unless the method says two, and it can miss a lower one, above all in a glass. After one round, a harder search put some charge over 0.1 eV lower in r²SCAN in 18 of 70 random defects, by 0.55 eV on average (19% of those formation energies) and up to 1.3. After two, a third round did so in 8 of 50 others, by 0.47 eV on average (23% of those formation energies) and up to 1.0. A state with fewer than two unpaired electrons had our DFT code's light search for lower electronic states, and its standard one lowered none of 180 such states. In 139 defects, VASP's r²SCAN levels on the same structures differed by 0.02 eV on average (0.8% of the first layer's HSE06 gap). In 73 cases drawn at random, a wider search from another seed found a passivated form over 0.1 eV lower in r²SCAN for 21, by up to 3.44 eV (74% of its binding energy). In 69 cases, VASP's r²SCAN binding energy on the same structures differed by 0.03 eV on average (0.5%).", "notes": ["With the passivant: Other charges were tried only in r²SCAN, which gave none that HSE06 took up. This cell can't show a shallow level."], "conventions": "Edges, levels and orbitals count from each functional's own valence edge of Si, where that layer comes nearest to the bare defect. A built-in field makes that edge vary with depth, which moves any energy that changes the charge. A binding energy is what it takes to remove the passivant, and a reaction energy is negative where passivation gives energy off. A solid element has its r²SCAN structure, a dense k-mesh, and no spin unless it's Cr, Mn, Fe, Co or Ni. An energy at an edge or at mid-gap has the Fermi level there in Si, and each defect in its lowest held charge. Atoms keep their numbers in the clean stack, added ones follow those, and z runs across the layers. Each near atom is at its periodic image nearest the defect, so a bond may cross the cell's edge. An IAO charge is an atom's charge in our DFT code's intrinsic atomic orbitals.", "band_edges_eV": {"HSE06": {"Si": {"valence": 0.0, "conduction": 1.13}, "amorphous Al₂O₃": {"valence": -2.19, "conduction": 3.25}}, "HISS": {"Si": {"valence": 0.0, "conduction": 1.41}, "amorphous Al₂O₃": {"valence": -2.62, "conduction": 3.89}}, "TASK": {"Si": {"valence": 0.0, "conduction": 1.0}, "amorphous Al₂O₃": {"valence": -1.85, "conduction": 4.27}}, "r²SCAN": {"Si": {"valence": 0.0, "conduction": 0.76}, "amorphous Al₂O₃": {"valence": -1.59, "conduction": 2.78}}, "G₀W₀ from HSE06, in the bulk crystal, on HSE06's scale, with no like correction to the defect's levels": {"known_error": "G₀W₀'s edges aren't shown to be better than the hybrids'. It has no vertex terms or vibrations, its gap of Si is 1.41 eV, or 26% over the 1.12 measured at room temperature, and a start from r²SCAN made seven crystals' gaps 6 to 15% narrower.", "Si": {"valence": -0.55, "conduction": 0.86}}}, "reaction_energy_at_mid-gap_eV": {"exchanging atoms with black P and Si": {"HSE06": -1.6, "HISS": -1.66, "r²SCAN": -1.54}}, "effect on the gap of Si": {"bare, it has a deep level in the gap; with the passivant, it is neutral across the gap": ["HSE06", "HISS", "r²SCAN"]}, "lowest_held_charges_as_the_Fermi_level_rises_through_that_gap": {"bare": {"HSE06": ["+1", "0", "−1"], "HISS": ["+1", "0", "−1"], "TASK": ["0", "−1"], "r²SCAN": ["0", "−1"]}, "passivated": {"HSE06": ["0"], "HISS": ["0"], "r²SCAN": ["0"]}}, "charge_transition_levels_eV": {"bare": {"+1/0": {"HSE06": 0.05, "HISS": 0.17, "TASK": -0.16, "r²SCAN": -0.2}, "0/−1": {"HSE06": 0.59, "HISS": 0.87, "TASK": 0.46, "r²SCAN": 0.38}}, "passivated": "No deep level was found."}, "agreement_of_the_functionals": {"all_give_the_reaction_with_the_elements_one_sign": true, "all_give_one_effect_on_the_gap": true}, "bare_at_mid-gap_in_HSE06": [{"charge": "0", "net_spin_moment_mu_B": 1, "atoms": [{"atom": "Si97", "bonds_angstrom": {"Si91": 2.3, "Si94": 2.311, "Si98": 2.374}, "bond_angles_degrees": [106.4, 109.3, 120.7], "iao_charge": -0.02, "iao_charge_in_the_clean_stack": 0.07}], "largest_move_of_a_host_atom_angstrom": {"within 5 Å": 0.16, "beyond": 0.05}, "hirshfeld_spins": {"Si97": 0.46}, "hyperfine_couplings_MHz": [{"atom": "Si97", "isotope": "Si-29", "isotropic": -177.2, "principal_values": [-306.4, -113.3, -111.9]}, {"atom": "O216", "isotope": "O-17", "isotropic": -36.9, "principal_values": [-51.9, -29.6, -29.2]}, {"atom": "Si98", "isotope": "Si-29", "isotropic": -29.4, "principal_values": [-39.1, -25.6, -23.6]}, {"atom": "Al127", "isotope": "Al-27", "isotropic": 11.4, "principal_values": [9.0, 9.0, 16.2]}], "localised_orbitals": [{"eV": -0.29, "spin": "up", "filling": 1.0, "share_on_the_near_atoms": 0.63, "largest_shares": {"Si97": 0.28}}, {"eV": 1.05, "spin": "down", "filling": 0.0, "share_on_the_near_atoms": 0.71, "largest_shares": {"Si97": 0.32, "Si98": 0.06}}], "included_correction_for_periodic_images_eV": 0.0}], "passivated_in_HSE06": [{"charge": "0", "net_spin_moment_mu_B": 0, "atoms": [{"atom": "P256", "bonds_angstrom": {"Si91": 2.275, "Si94": 2.289, "Si98": 2.315}, "bond_angles_degrees": [102.8, 106.3, 114.5], "iao_charge": -0.21}], "new_bonds_angstrom": {"Si91–P256": 2.28, "Si94–P256": 2.29, "Si98–P256": 2.32}, "largest_move_of_a_host_atom_angstrom": {"within 5 Å": 0.18, "beyond": 0.1}, "included_correction_for_periodic_images_eV": 0.0, "near_atoms_angstrom": {"P256": [0.0, 0.0, 0.0], "Si91": [0.88, -1.73, -1.19], "Si94": [-1.82, 0.99, -0.98], "Si98": [1.58, 1.69, -0.04], "Al127": [0.96, 0.21, 2.57], "O109": [1.6, 1.81, 1.61], "O216": [0.83, -1.5, 2.66], "O205": [-0.27, 1.43, 3.04], "Si82": [2.31, -0.49, -2.53], "Si81": [-0.6, 2.31, -2.51], "Si90": [3.54, 0.87, -1.02], "Si89": [0.86, 3.59, -1.23], "Si100": [2.1, -3.33, 0.03], "Si73": [0.85, 0.92, -3.77], "Si86": [-3.24, -0.47, -2.25], "Si83": [-0.57, -3.17, -2.38], "Al153": [0.47, 3.01, 2.65]}}], "charges_tried_and_not_held_with_the_passivant": {"r²SCAN": {"+2": "a hole lay in the stack's own filled states, wholly or in part", "+1": "a hole lay in the stack's own filled states, wholly or in part", "−1": "an electron lay in the stack's own empty states, wholly or in part", "−2": "an electron lay in the stack's own empty states, wholly or in part"}}, "run_times": ["r²SCAN relaxation in our DFT code, 11 runs (254 to 255 atoms): 63 to 580 s each on 16 vCPUs (AMD EPYC, AMD EPYC 9755, Intel Xeon).", "search of the defect's forms with the learned potential PET-MAD, 2 runs (254 atoms): 288 to 302 s each on 16 vCPUs (AMD EPYC).", "r²SCAN single point with a search for lower states in our DFT code, 5 runs (254 to 255 atoms): 123 to 473 s each on 16 vCPUs (AMD EPYC, Intel Xeon).", "r²SCAN rough single points on the proposed forms in our DFT code, 3 runs (254 atoms): 21 to 159 s each on 16 vCPUs (AMD EPYC, Intel Xeon).", "HSE06 relaxation in our DFT code, 2 runs (254 to 255 atoms): 289 to 540 s each on 16 vCPUs (AMD EPYC, Intel Xeon).", "HSE06 single point with a search for lower states in our DFT code, 2 runs (254 to 255 atoms): 433 to 743 s each on 32 vCPUs (AMD EPYC).", "HSE06 relaxation in our DFT code, 3 runs (254 atoms): 13 to 22 s each on one H200.", "HSE06 single point with a search for lower states in our DFT code, 3 runs (254 atoms): 31 to 35 s each on one H200.", "HISS single point with a search for lower states in our DFT code, 3 runs (254 atoms): 47 to 60 s each on one H200.", "HISS single point with a search for lower states in our DFT code, 2 runs (254 to 255 atoms): 512 to 710 s each on 32 vCPUs (AMD EPYC).", "TASK single point with a search for lower states in our DFT code, 4 runs (254 to 255 atoms): 87 to 494 s each on 16 vCPUs (AMD EPYC, Intel Xeon)."]}